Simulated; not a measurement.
{"formula": "NaLiReF6", "space_group": "P-31c", "property": "refractive index and optical absorption", "method": {"name": "r²SCAN by independent particles, moved to HSE06's gap, without excitons, local fields, phonons or spin–orbit coupling", "program": "dft", "known_error": "We have no test on magnets, and in our tests on 54 other crystals with direct gaps over 1.2 eV, it missed the refractive index measured below the gap by 3% on average."}, "notes": ["In a magnet one shift for all transitions is crude, and those within an ion's own shell, which colour many such crystals, are missing. If p, d or f levels of Re form a band edge, spin–orbit coupling mixes them, which can brighten a weak or forbidden transition, though not one that parity forbids.", "Spin–orbit coupling, which is left out, may change the gap and this spectrum.", "The onsets share the error of HSE06's gap. In our one test on a magnet of a 4d or 5d metal HSE06's gap was about 2 eV wider than the measured one, and in 44 magnetic insulators of 3d metals it missed by 0.7 eV on average.", "The remaining notes are on the crystal's structure and ground state.", "With spin–orbit coupling a gap in r²SCAN is usually too narrow, so it needn't be nearer the real one than the gap without.", "The magnetic orders were compared without spin–orbit coupling, which is strong on Re, and can change which is lowest.", "r²SCAN can choose the wrong magnetic order, or give one to a crystal that really has none."], "caution": "The crystal's structure or ground state is in some doubt; see the notes after the results.", "values": {"refractive_index_at_long_wavelengths": 1.5, "electronic_permittivity": 2.24, "refractive_index_at_589_nm": 1.51, "refractive_index_at_589_nm_by_polarisation": {"across c": 1.52, "along c": 1.49}, "birefringence_at_long_wavelengths": 0.027, "birefringence_at_589_nm": 0.028, "abbe_number": 70, "onset_of_direct_absorption_at_1_per_μm_eV": 7.87, "onset_above_band_gap_eV": 3.69, "onset_of_direct_absorption_at_10_per_μm_eV": 7.92, "direct_absorption_at_589_nm_per_μm": 0, "efficiency_of_an_ideal_solar_cell_0.5_μm_thick_by_direct_absorption_percent": 0.0}, "structure": {"cell": {"a": 5.23, "c": 9.679}, "sites": [["Na", "2b", 0, 0, 0], ["Li", "2c", "1/3", "2/3", 0.25], ["Re", "2d", "2/3", "1/3", 0.25], ["F", "12i", 0.0095, 0.3586, 0.6408]], "relaxed_in": "r²SCAN", "starting_structure": "a calculated one from the Alexandria database"}, "ground_state": {"method": "r²SCAN", "program": "dft", "energy_above_hull_meV_per_atom": 11, "magnetic_order": "ferromagnetic", "kind_of_order_is_decided_in_this_method": false}, "notes_on_the_results": {"notes": ["Every transition is moved up by 1.37 eV, which makes the least direct gap 5.94 eV, as in HSE06. The band gap in HSE06 is 4.18 eV, and without a phonon or the flip of a spin nothing is absorbed between the two.", "The transition across r²SCAN's least direct gap, at Γ, is weak: its Kane energy 2|p|²/m is 0.02 eV, as a mean over polarisations (0.04 across c and 0.00 along c). That is summed over the 4 transitions within about 0.03 eV of the lowest. The first transition at that point whose mean Kane energy is 1 eV or more lies 2.29 eV higher.", "Direct absorption that is under 1 per μm, but can still matter in a thick piece, begins at the least direct gap of 5.94 eV.", "Up to 13 eV, the mean ε₂, smoothed by 0.1 eV, has peaks of 3.2 at 8.6 eV and 3.8 at 11.5 eV.", "The remaining notes are on the crystal's structure and ground state.", "The magnetic order is undecided, since the lowest states are too close to rank with confidence.", "Without a U, the gap in r²SCAN of a compound with moments on an open d shell can be several times too narrow."]}, "run_times": {"this_property": ["HSE06 single point with band energies (18 atoms, 48 k-points, bands at 5 k-points, spin-polarised): 26 s on 16 vCPUs (AMD EPYC).", "r²SCAN single point with independent-particle optics (18 atoms, 196 k-points, 134 bands, k·p interpolation between the k-points, spin-polarised): 14 s on 16 vCPUs (AMD EPYC).", "r²SCAN single point with independent-particle optics (18 atoms, 196 k-points, 1 k-point for the optics, 43 empty bands, spin-polarised): 21 s on 16 vCPUs (Intel Xeon).", "Together these used 16 vCPU-minutes."]}}